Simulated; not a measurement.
{"formula": "CaMn(PO4)2", "space_group": "P-3", "property": "electric field gradients and quadrupole couplings", "method": {"name": "r²SCAN+U (U = 1.7 eV on Mn)", "program": "dft", "known_error": "In our tests on 74 crystals, none a known magnet or with a U, 83 quadrupole couplings lay typically 10% from the measured ones, but small ones can be far off, and in four salts with nearly degenerate d orbitals Fe's Mössbauer splittings were mostly 1.6 to 3 times too large."}, "notes": ["The gradients are for atoms at rest. Vzz is the tensor's principal value of largest size. A coupling is the size of eQVzz/h, for the isotope's tabulated quadrupole moment Q (Stone, IAEA, INDC(NDS)-0833, 2021). A site's number counts its element's sites in the structure's order.", "The gradients are those of the magnetic state, whose order, uneven filling of the orbitals or slight distortion can give a site a gradient or an asymmetry that the structure's symmetry forbids. Where it makes a site's atoms differ, the largest is given. An NQR line leaves out the hyperfine field of that order, which would split it.", "The remaining notes are on the crystal's structure and ground state.", "In our tests on oxides, the gap in r²SCAN with a U missed measured ones by 0.5 eV on average, and was about as often too wide as too narrow.", "r²SCAN+U can choose the wrong magnetic order, or give one to a crystal that really has none."], "caution": "The crystal's structure or ground state is in some doubt; see the notes after the results.", "values": {"sites": {"Ca": {"Vzz_1e21_V_per_m2": 0.54, "asymmetry": 0.0, "isotope": "43Ca", "quadrupole_coupling_size_MHz": 0.531, "highest_NQR_line_MHz": 0.114}, "Mn": {"Vzz_1e21_V_per_m2": -1.34, "asymmetry": 0.0, "Vzz_axis": "along c", "isotope": "55Mn", "quadrupole_coupling_size_MHz": 10.7, "highest_NQR_line_MHz": 3.2}, "P": {"Vzz_1e21_V_per_m2": -2.96, "asymmetry": 0.0}, "O1": {"Vzz_1e21_V_per_m2": 6.85, "asymmetry": 0.0, "isotope": "17O", "quadrupole_coupling_size_MHz": 4.24, "highest_NQR_line_MHz": 1.27}, "O2": {"Vzz_1e21_V_per_m2": 10.7, "asymmetry": 0.36, "isotope": "17O", "quadrupole_coupling_size_MHz": 6.62, "highest_NQR_line_MHz": 1.94}}}, "structure": {"cell": {"a": 4.737, "c": 6.89}, "sites": [["Ca", "1a", 0, 0, 0], ["Mn", "1b", 0, 0, 0.5], ["P", "2d", "1/3", "2/3", 0.2615], ["O", "2d", "1/3", "2/3", 0.0428], ["O", "6g", 0.0513, 0.3343, 0.3316]], "relaxed_in": "r²SCAN+U (U = 1.7 eV on Mn)", "starting_structure": "a calculated one from the Alexandria database"}, "ground_state": {"method": "r²SCAN+U", "program": "dft", "energy_above_hull_meV_per_atom": 45, "magnetic_order": "ferromagnetic", "kind_of_order_is_decided_in_this_method": false}, "notes_on_the_results": {"notes": ["By Löwdin's projections, Mn's d orbitals hold 4.88 electrons, and dxy + dx²−y² − (dxz + dyz)/2 − dz² is +0.01, with z along the axis of Vzz. These counts move charge from anions to cations, so they compare only between sites with like neighbours, and to about 0.03 electron. A positive imbalance makes Vzz more positive, but uneven p orbitals, which aren't counted, often outweigh it.", "The remaining notes are on the crystal's structure and ground state.", "The crystal lies 45 meV per atom above another structure of this formula, one from OQMD in space group C2/m.", "The magnetic order is undecided, since the lowest states are too close to rank with confidence.", "The gap depends on the order: in r²SCAN+U and on the same k-points, another state, with opposed spins and no net moment, has a gap that is 0.06 eV wider."]}, "run_times": {"this_property": ["r²SCAN+U single point with electric field gradients (12 atoms, 384 k-points, spin-polarised): 12 s on 16 vCPUs (AMD EPYC).", "r²SCAN+U single point (12 atoms, 384 k-points, spin-polarised): 16 s on 16 vCPUs (AMD EPYC).", "Together these used 7.5 vCPU-minutes."]}}